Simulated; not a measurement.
{"formula": "Rb2Au2TeSe", "space_group": "Amm2", "property": "effective masses", "method": {"name": "r²SCAN+rVV10 without spin–orbit coupling or phonons, as the bare bands' conductivity masses, averaged over each edge's carriers at 300 K", "program": "The DFT code and BoltzTraP2 26.3.1", "known_error": "In our tests against HSE06 with spin–orbit coupling, r²SCAN's mean masses were 8% off for the electrons of 12 semiconductors and 13% off for the holes of nine, which were mostly too light."}, "notes": ["A carrier's mass is the harmonic mean over directions.", "The distance to the next band is the least at one k-point, among the states within 0.1 eV of the edge.", "Spin–orbit coupling on its heavy atoms can change the masses markedly.", "Coordinates of k are in the reciprocal axes of the conventional cell.", "The remaining notes are on the crystal's structure and ground state.", "The gap in r²SCAN+rVV10 is typically 20 to 30% too narrow, by our tests.", "With spin–orbit coupling a gap in r²SCAN+rVV10 is usually too narrow, so it needn't be nearer the real one than the gap without."], "structure": {"cell": {"a": 6.949, "b": 6.947, "c": 8.465}, "sites": [["Rb", "2a", 0, 0, 0], ["Rb", "2b", 0.5, 0, 0.2763], ["Au", "4c", 0.2643, 0, 0.6484], ["Te", "2a", 0, 0, 0.4333], ["Se", "2b", 0.5, 0, 0.8622]], "relaxed_in": "r²SCAN+rVV10", "starting_structure": "a calculated one from the Open Quantum Materials Database"}, "values": {"electron_mass_mₑ": 0.58, "electron_masses_by_direction_mₑ": {"along a": 0.3, "along c": 0.79, "along b": 1.6}, "electron_density_of_states_mass_mₑ": 1.0, "effective_density_of_conduction_states_at_300_K_per_cm3": 2.6e+19, "conduction_bottom_at": "near k = (0, 0, 0.1)", "distance_to_the_next_conduction_band_eV": 0.25, "hole_mass_mₑ": 0.82, "hole_masses_by_direction_mₑ": {"along a": 0.49, "along b": 0.76, "along c": 3.2}, "hole_density_of_states_mass_mₑ": 0.97, "effective_density_of_valence_states_at_300_K_per_cm3": 2.4e+19, "valence_top_at": "zone-boundary point k = (0, 0, 1)", "distance_to_the_next_valence_band_eV": 1.2}, "ground_state": {"method": "r²SCAN+rVV10", "program": "dft", "energy_above_hull_meV_per_atom": 22, "magnetic_order": "none"}, "run_times": {"this_property": ["r²SCAN+rVV10 single point with band energies, 2 runs (6 atoms, 60 k-points): 12 s (bands at 1 k-point) and 43 s (bands at 62 k-points) on 4 vCPUs (Intel Xeon).", "r²SCAN+rVV10 single point with band energies, 4 runs (6 atoms, 60 k-points): from 17 s (bands at 320 k-points) to 27 s (bands at 209 k-points) on 16 vCPUs (Intel Xeon), summing to 89 s.", "BoltzTraP2, band interpolation and Boltzmann transport (6 atoms, 4 bands, 437 irreducible k-points): 5 s on 4 vCPUs (AMD EPYC).", "Together these used 28 vCPU-minutes."]}}